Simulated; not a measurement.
{"material": "amorphous SiO₂/largely crystalline HfO₂ with an oxide layer of 50% Rb and 50% Zr", "family": "dipole layers between amorphous silica and largely crystalline hafnia", "design": {"dopant": "Rb", "codopant": "Zr", "share": 50}, "added_cations_1e14_per_cm2": {"Rb": 3.63, "Zr": 3.63}, "method": "Learned potentials made this structure. NEP89 quenched the two films, and PET-MAD relaxed them, and then, with every mass set to 25 u, melted the middle of the stack at 5000 K, held it at 3200 K for 4.5 ps, cooled it to 1400 K in 9 ps and then to 100 K, and relaxed it. r²SCAN at 500 eV (PAW, Γ point, dipole correction) then relaxed it for up to 12 steps, towards 0.12 eV/Å. Atoms tagged 0 stayed where the potentials put them, and those tagged 2 moved as one body. The undoped stacks' and crystalline oxides' values were calculated beforehand in the DFT code, with the same PAW files. A threshold shift is the vacuum step of a blank, which is the same stack with a layer of HfO₂, less this stack's.", "check_against_measurements": "This method missed its check: for six elements, differences between mean shifts were 0.32 V off, where 0.25 was allowed and predicting no change gives 0.44. That supports a large change's direction, and not its size. The other quantities are unchecked. No measured shift was compared for Rb. No measured shift was compared for Zr.", "limits": "There is no silicon channel, gate metal or fixed charge, and the layer was put at the interface by hand. The potentials have no explicit long-range electrostatics. PET-MAD's energies favour large dipoles more than r²SCAN's do, so it probably exaggerates differences between layers. The slab's free faces can set its gap. The melt's height is fixed by an assumed volume for each oxide, which the added thickness mostly repeats.", "note": "This is one small glass. Its step scatters from glass to glass by 0.6 to 1.2 V, depending on the layer, so only the mean of many is a prediction. A state's shares are as the DFT code divides it among the atoms, and another division would give other shares.", "zero_of_the_shifts": "The blank only adds HfO₂ to HfO₂, which should shift nothing, yet its vacuum step lies 0.26 ± 0.05 V from that of the stack with no layer, for an unknown cause. So the zero of these shifts is unsure by about that much, and those from the blank were mostly more negative than the measured ones.", "threshold_shift_of_all_cells_V": {"mean": -1.13, "standard_error": 0.084, "cells": 127, "mean_from_the_stack_with_no_layer": -0.869}, "r2SCAN": {"vacuum_step_hafnia_less_silica_eV": -0.333, "slab_gap_eV": 4.05, "highest_filled_state_shares": {"O": 0.95, "Si": 0.0, "Hf": 0.05, "Zr": 0.0, "Rb": 0.0}, "lowest_empty_state_shares": {"O": 0.44, "Si": 0.0, "Hf": 0.54, "Zr": 0.01, "Rb": 0.01}, "threshold_shift_V": -1.311, "largest_force_left_eV_per_angstrom": 0.071, "dopants": {"Rb": {"effective_coordination_number": 7.09, "oxygen_bond_angstrom": 3.015, "share_of_its_oxygens_on_Si": 0.69, "share_of_its_oxygens_on_Hf": 0.38}, "Zr": {"effective_coordination_number": 4.92, "oxygen_bond_angstrom": 2.05, "share_of_its_oxygens_on_Si": 0.22, "share_of_its_oxygens_on_Hf": 0.67}}, "Si_O_Si_bridges": 44, "oxygens_on_one_Si": 8, "O_O_bonds": 0}, "structure_from_the_learned_potentials": {"cell_angstrom": [10.5, 10.5, 29.0], "elements": "O Si Si O O Si Si O O Si O O Si O O O O O Si O O O O O O O O O Si O O Si O O O Si Si O O O Si O O O Si O O Si O O Si Si Si O Si O O O O Si O O Si Si Si O Si Si O O O O O O Hf O Hf Hf O O O O Hf Hf O Hf O O O O O O Hf Hf O O Hf Hf O O Hf O O Hf Hf O O O O Hf Hf O O Hf O O Hf O O O O O Hf O O Hf O Hf O Hf O O O O Hf O O O Hf O O O O Hf Zr Zr O Rb O O O O Rb O O Zr O O Rb Rb O Zr", "tags": "011101000001011010001111010101010000000011110111101000111001010111011001112211222121221112221211221122122221111211211122121212111222221211221121111111111111111111", "positions_angstrom": [[0.079, 10.281, 7.565], [7.481, 1.637, 13.111], [7.858, 5.536, 10.672], [0.761, 3.615, 9.686], [1.404, 2.57, 7.361], [6.661, 3.001, 9.079], [5.028, 10.358, 6.929], [2.867, 2.865, 5.251], [10.083, 4.404, 7.585], [9.795, 4.608, 5.973], [2.537, 8.238, 8.333], [7.58, 4.175, 9.751], [1.362, 2.436, 5.74], [8.707, 8.492, 11.568], [4.446, 0.311, 10.947], [9.0, 10.304, 5.406], [7.119, 5.577, 12.081], [5.268, 10.115, 8.508], [1.043, 3.939, 8.161], [8.203, 4.44, 5.622], [8.512, 9.214, 8.994], [0.417, 7.381, 12.425], [0.566, 2.22, 11.853], [0.543, 9.081, 9.875], [4.459, 1.349, 6.626], [0.244, 10.177, 12.167], [0.972, 0.906, 5.349], [4.65, 4.604, 12.116], [0.024, 10.211, 5.928], [1.142, 4.852, 12.0], [4.045, 9.175, 6.396], [4.519, 0.526, 12.621], [6.815, 3.069, 7.405], [0.403, 8.743, 5.406], [2.076, 5.134, 7.766], [9.358, 0.05, 8.617], [3.682, 5.298, 7.988], [0.218, 3.483, 5.213], [10.279, 6.094, 5.523], [7.656, 1.917, 5.286], [4.212, 4.112, 10.662], [9.482, 8.899, 14.009], [7.652, 3.22, 13.196], [2.903, 3.166, 10.894], [0.621, 7.326, 6.146], [3.925, 5.367, 9.608], [6.052, 1.087, 12.607], [5.788, 0.159, 9.968], [6.501, 9.346, 10.601], [2.228, 7.192, 5.936], [10.004, 8.753, 12.492], [4.264, 2.882, 6.097], [7.805, 0.562, 6.151], [8.265, 0.832, 7.696], [10.075, 0.973, 11.464], [6.765, 1.442, 9.674], [5.19, 3.238, 9.73], [6.435, 10.212, 6.147], [4.238, 3.925, 7.354], [0.41, 6.168, 11.329], [4.31, 6.599, 7.234], [1.298, 6.592, 10.044], [3.308, 7.849, 6.945], [1.343, 3.466, 11.179], [1.064, 7.888, 9.031], [9.867, 0.981, 9.847], [7.058, 3.302, 5.834], [7.825, 8.457, 10.228], [9.462, 5.659, 10.869], [5.545, 3.432, 5.218], [0.199, 7.421, 7.731], [8.611, 1.106, 12.088], [7.206, 5.842, 18.296], [9.881, 5.463, 18.135], [4.314, 3.859, 22.261], [0.432, 3.862, 23.736], [5.415, 9.123, 19.478], [4.316, 9.228, 15.514], [5.729, 5.614, 21.779], [3.2, 5.609, 21.973], [2.874, 0.358, 23.784], [4.23, 9.659, 13.464], [6.977, 2.108, 23.362], [8.575, 3.998, 18.41], [8.451, 5.609, 21.974], [6.978, 9.108, 23.362], [4.96, 2.55, 17.708], [1.865, 3.741, 19.559], [2.637, 3.2, 16.187], [8.123, 7.357, 23.786], [5.683, 3.862, 23.734], [5.726, 2.112, 21.776], [3.252, 7.179, 18.214], [1.729, 9.106, 23.363], [8.058, 0.129, 16.661], [2.029, 1.361, 18.568], [1.728, 5.608, 23.364], [4.315, 7.359, 22.263], [8.288, 7.811, 16.347], [7.714, 0.978, 14.556], [1.728, 2.108, 23.362], [0.432, 0.362, 23.735], [4.555, 5.499, 18.012], [9.565, 3.859, 22.262], [9.564, 7.36, 22.262], [0.432, 7.363, 23.738], [0.478, 2.113, 21.778], [7.205, 1.453, 18.524], [6.165, 5.742, 15.033], [7.922, 9.357, 15.154], [5.786, 5.416, 19.645], [3.201, 9.108, 21.974], [6.141, 8.484, 15.002], [6.772, 1.835, 16.449], [8.124, 0.358, 23.784], [7.056, 3.8, 19.81], [8.786, 10.455, 18.532], [5.253, 8.156, 17.47], [2.873, 7.356, 23.786], [3.2, 2.111, 21.973], [4.747, 7.259, 20.04], [8.45, 9.11, 21.974], [1.968, 10.118, 17.667], [2.874, 3.858, 23.787], [9.772, 0.534, 20.187], [9.564, 0.36, 22.261], [4.844, 0.437, 20.117], [5.732, 2.188, 19.617], [9.751, 2.251, 18.136], [4.313, 0.36, 22.261], [5.682, 0.363, 23.734], [0.479, 5.613, 21.779], [8.45, 2.11, 21.972], [5.682, 7.362, 23.737], [0.824, 5.461, 19.464], [0.478, 9.112, 21.778], [9.841, 3.87, 20.175], [0.042, 9.736, 17.758], [6.979, 5.608, 23.363], [5.729, 9.112, 21.779], [2.076, 5.503, 17.728], [2.789, 8.145, 16.444], [8.124, 3.858, 23.786], [0.507, 2.127, 19.656], [6.609, 6.853, 16.62], [6.152, 4.496, 13.546], [7.417, 6.923, 9.868], [4.154, 7.624, 11.357], [3.563, 1.642, 13.301], [5.223, 0.438, 15.99], [1.789, 7.173, 19.588], [2.708, 0.209, 15.878], [0.298, 6.838, 15.813], [5.566, 2.92, 14.965], [7.884, 3.45, 16.606], [3.823, 1.92, 15.298], [4.48, 3.839, 20.061], [7.356, 9.222, 19.177], [10.359, 2.389, 15.347], [2.304, 0.587, 9.211], [3.369, 9.235, 18.77], [3.229, 3.808, 18.016]]}, "structure_after_r2SCAN": {"cell_angstrom": [10.5, 10.5, 29.0], "elements": "O Si Si O O Si Si O O Si O O Si O O O O O Si O O O O O O O O O Si O O Si O O O Si Si O O O Si O O O Si O O Si O O Si Si Si O Si O O O O Si O O Si Si Si O Si Si O O O O O O Hf O Hf Hf O O O O Hf Hf O Hf O O O O O O Hf Hf O O Hf Hf O O Hf O O Hf Hf O O O O Hf Hf O O Hf O O Hf O O O O O Hf O O Hf O Hf O Hf O O O O Hf O O O Hf O O O O Hf Zr Zr O Rb O O O O Rb O O Zr O O Rb Rb O Zr", "tags": "011101000001011010001111010101010000000011110111101000111001010111011001112211222121221112221211221122122221111211211122121212111222221211221121111111111111111111", "positions_angstrom": [[0.079, 10.281, 7.565], [7.617, 1.683, 12.972], [7.939, 5.539, 10.607], [0.795, 3.621, 9.688], [1.404, 2.57, 7.361], [6.712, 2.995, 9.076], [5.028, 10.358, 6.929], [2.867, 2.865, 5.251], [10.083, 4.404, 7.585], [9.795, 4.608, 5.973], [2.537, 8.238, 8.333], [7.658, 4.17, 9.707], [1.362, 2.436, 5.74], [8.807, 8.5, 11.523], [4.511, 0.324, 10.931], [9.0, 10.304, 5.406], [7.128, 5.682, 11.966], [5.268, 10.115, 8.508], [1.043, 3.939, 8.161], [8.203, 4.44, 5.622], [8.535, 9.217, 8.964], [0.544, 7.385, 12.35], [0.63, 2.238, 11.84], [0.529, 9.002, 9.893], [4.459, 1.349, 6.626], [0.428, 10.205, 12.046], [0.972, 0.906, 5.349], [4.699, 4.606, 12.105], [0.024, 10.211, 5.928], [1.247, 4.853, 11.991], [4.045, 9.175, 6.396], [4.657, 0.553, 12.593], [6.815, 3.069, 7.405], [0.403, 8.743, 5.406], [2.076, 5.134, 7.766], [9.358, 0.05, 8.617], [3.682, 5.298, 7.988], [0.218, 3.483, 5.213], [10.279, 6.094, 5.523], [7.656, 1.917, 5.286], [4.265, 4.111, 10.653], [9.72, 8.993, 13.885], [7.759, 3.266, 12.868], [2.964, 3.145, 10.854], [0.621, 7.326, 6.146], [3.955, 5.364, 9.602], [6.2, 1.062, 12.523], [5.839, 0.145, 9.956], [6.555, 9.318, 10.572], [2.228, 7.192, 5.936], [10.17, 8.78, 12.354], [4.264, 2.882, 6.097], [7.805, 0.562, 6.151], [8.265, 0.832, 7.696], [10.181, 0.982, 11.402], [6.812, 1.432, 9.661], [5.255, 3.246, 9.733], [6.435, 10.212, 6.147], [4.238, 3.925, 7.354], [0.49, 6.139, 11.302], [4.31, 6.599, 7.234], [1.337, 6.53, 9.984], [3.308, 7.849, 6.945], [1.419, 3.469, 11.164], [1.083, 7.846, 9.026], [9.962, 0.995, 9.786], [7.058, 3.302, 5.834], [7.892, 8.445, 10.207], [9.532, 5.622, 10.892], [5.545, 3.432, 5.218], [0.199, 7.421, 7.731], [8.707, 1.026, 11.981], [7.661, 6.012, 18.144], [10.331, 5.592, 17.914], [4.779, 4.032, 22.084], [0.897, 4.034, 23.559], [5.829, 9.279, 19.342], [4.663, 9.328, 15.482], [6.195, 5.786, 21.602], [3.665, 5.781, 21.796], [3.339, 0.53, 23.607], [4.417, 9.685, 13.43], [7.443, 2.281, 23.185], [9.011, 4.149, 18.207], [8.916, 5.782, 21.797], [7.444, 9.28, 23.185], [5.353, 2.673, 17.547], [2.292, 3.881, 19.393], [3.004, 3.331, 16.111], [8.588, 7.53, 23.609], [6.148, 4.035, 23.557], [6.192, 2.284, 21.599], [3.681, 7.317, 18.111], [2.194, 9.279, 23.186], [8.53, 0.282, 16.488], [2.394, 1.435, 18.445], [2.194, 5.78, 23.187], [4.78, 7.532, 22.086], [8.594, 7.904, 16.195], [7.947, 1.104, 14.429], [2.194, 2.281, 23.185], [0.898, 0.534, 23.558], [5.039, 5.662, 17.824], [10.031, 4.032, 22.085], [10.03, 7.533, 22.085], [0.897, 7.536, 23.561], [0.943, 2.285, 21.601], [7.608, 1.554, 18.363], [6.402, 5.803, 14.902], [8.204, 9.456, 15.048], [6.255, 5.572, 19.483], [3.666, 9.28, 21.797], [6.443, 8.562, 14.848], [7.164, 1.949, 16.312], [8.589, 0.53, 23.608], [7.492, 3.939, 19.602], [9.183, 10.558, 18.381], [5.636, 8.299, 17.316], [3.338, 7.528, 23.609], [3.665, 2.283, 21.796], [5.178, 7.402, 19.878], [8.915, 9.282, 21.797], [2.322, 10.179, 17.601], [3.34, 4.031, 23.61], [10.189, 0.69, 20.002], [10.029, 0.532, 22.084], [5.272, 0.602, 19.954], [6.162, 2.338, 19.449], [10.165, 2.41, 17.951], [4.779, 0.532, 22.084], [6.147, 0.536, 23.558], [0.945, 5.786, 21.602], [8.916, 2.283, 21.795], [6.147, 7.535, 23.56], [1.241, 5.606, 19.281], [0.944, 9.285, 21.601], [10.269, 4.049, 19.984], [0.399, 9.796, 17.6], [7.444, 5.78, 23.186], [6.194, 9.285, 21.602], [2.535, 5.658, 17.594], [3.131, 8.256, 16.373], [8.59, 4.03, 23.609], [0.911, 2.282, 19.484], [6.922, 6.925, 16.464], [6.294, 4.526, 13.449], [7.555, 6.919, 9.77], [4.448, 7.531, 11.554], [3.76, 1.697, 13.293], [5.596, 0.527, 15.914], [2.169, 7.344, 19.421], [3.052, 0.312, 15.832], [0.667, 7.0, 15.669], [5.884, 2.972, 14.828], [8.248, 3.583, 16.426], [4.148, 2.002, 15.279], [4.925, 4.013, 19.878], [7.761, 9.335, 18.999], [10.796, 2.135, 15.246], [2.333, 0.538, 9.237], [3.806, 9.378, 18.65], [3.676, 3.986, 17.897]]}, "run_times": ["melt and quench of 2 cells with the learned potential PET-MAD, 64 runs (162 atoms): 2,123 to 4,220 s each on 4 vCPUs (AMD EPYC, Intel Xeon).", "r²SCAN relaxation, 127 runs (162 atoms): 100 to 1,238 s each on 16 vCPUs (AMD EPYC, Intel Xeon).", "HSE06 single point, 4 runs (162 atoms): 411 to 592 s each on 16 vCPUs (AMD EPYC)."]}